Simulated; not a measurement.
{"formula": "ZrNb2Sb", "space_group": "Cmcm", "property": "orbital make-up of the electronic states", "method": {"name": "r²SCAN, with Löwdin's projections of the states", "program": "our DFT code", "known_error": "In our tests on 61 crystals, our DFT code and VASP agreed within 0.05 eV on a centre and 1 point on a share nine times in ten, but another choice of orbitals often changes a share by 10 to 60% of itself, and typically moves a centre by 0.1 eV, or by 0.3 for an early metal's d and 0.7 for a metal's p."}, "notes": ["Our DFT code projects the states on free atoms' orbitals, made orthogonal by Löwdin's method, and our own script averages over energy, so counts and shares are approximate.", "A shell's centre is the mean energy of the middle 80% of its filled states, over all its element's atoms, and its marks are the means around their 10% and 90% points. Its count includes its share of the bonds, so a formally empty shell has one too.", "Energies are from the Fermi level, and states are counted down to −17 eV. A shell may have gaps between its marks, so its centre is a mean and needn't be a level. Weight in a distant band can pull a mark far out, and the centre too.", "Densities of states are of both spins, and are converged to about 5%, except beside narrow peaks and in dips. Those at the Fermi level are averaged over about 0.1 eV, so beside a steep edge they take in its tail.", "The rest of the states lies in shells that aren't named, such as most elements' outer s, or in no orbital, as between the atoms. Most metals' empty p shells aren't projected on, so their neighbours' counts and shares take in part of that weight.", "These states are calculated without spin–orbit coupling, which would split Sb 5p."], "values": {"filled_shells": {"Zr 4d": {"electrons_per_atom": 3.3, "centre_eV": -2.09, "lower_mark_eV": -5.8, "upper_mark_eV": -0.4}, "Nb 4d": {"electrons_per_atom": 4.2, "centre_eV": -1.82, "lower_mark_eV": -3.9, "upper_mark_eV": -0.5}, "Sb 5s": {"electrons_per_atom": 1.4, "centre_eV": -10.57, "lower_mark_eV": -11.2, "upper_mark_eV": -8.1}, "Sb 5p": {"electrons_per_atom": 3.5, "centre_eV": -3.97, "lower_mark_eV": -5.4, "upper_mark_eV": -1.9}}, "states_at_the_fermi_level_per_eV_per_atom": 0.55, "mean_states_per_eV_per_atom_in_ranges_from_the_fermi_level": {"−1.5 to 0 eV": 0.9, "−0.3 to 0 eV": 0.77, "0 to 0.3 eV": 0.6, "0 to 1.5 eV": 0.64}, "shares_at_the_fermi_level_percent": {"Nb 4d": 56, "Zr 4d": 29, "Sb 5p": 3, "the rest": 12}, "states_at_the_fermi_level_per_eV_per_atom_of_its_element": {"Zr 4d": 0.64, "Nb 4d": 0.62, "Sb 5s": 0.008, "Sb 5p": 0.074}}, "structure": {"cell": {"a": 4.375, "b": 20.443, "c": 3.642}, "sites": [["Zr", "4c", 0, 0.1945, 0.25], ["Nb", "4c", 0, 0.5554, 0.25], ["Nb", "4c", 0, 0.9406, 0.25], ["Sb", "4c", 0, 0.3387, 0.25]], "relaxed_in": "r²SCAN", "starting_structure": "a calculated one from the Alexandria database"}, "ground_state": {"method": "r²SCAN", "program": "our DFT code", "energy_above_hull_meV_per_atom": 24, "magnetic_order": "none"}, "notes_on_the_results": {"notes": ["Within 1.5 eV of the Fermi level the density of states, per eV and atom and averaged over about 0.1 eV, is highest (1.21) at −0.75 eV. It stays above half of that from −2.83 to −0.08 eV, which reaches beyond those 1.5 eV. Within 1.5 eV of the Fermi level it is lowest (0.48) at +0.45 eV.", "The remaining notes are on the crystal's structure and ground state.", "Another structure of this formula, one built by analogy with a form of ZrTi₂Sb, in space group Cmcm too, with much the same sites, lies 19 meV per atom below the crystal."]}, "run_times": {"this_property": ["Our DFT code, r²SCAN single point with density of states (8 atoms, 640 k-points, 4,050-point k-mesh for the density of states): 44 s on 16 vCPUs (AMD EPYC)."]}}